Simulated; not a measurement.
{"formula": "PbMoO4", "space_group": "I4_1/a", "property": "the electronic and static permittivities, Born charges and optical vibrations at Γ", "method": {"name": "the dielectric response, starting from the crystal as relaxed in r²SCAN+D4", "program": "our DFT code", "run_in": "r²SCAN+D4", "as_run": ["Our DFT code calculated the response to a field by perturbation theory in r²SCAN, and the vibrations at Γ from displacements in r²SCAN+D4, for the relaxed crystal."], "by_quantity": ["birefringence: r²SCAN, of the electrons alone, at long wavelengths; in size", "electronic permittivity: r²SCAN", "refractive index: r²SCAN, of the electrons alone, at long wavelengths"], "in_general": "Perturbation theory gives the electronic permittivity and, except in most magnets, the Born charges. Where it can't take the ground state's functional, another stands in. Harmonic vibrations give the ions' part. Against measurements, r²SCAN's electronic permittivity was typically 5% off (HSE06's 2%), at worst 31% high or 66% low, and the top frequency 3%. Across 120 crystals, r²SCAN's static permittivity was typically 4% off below 20, and 21% above. Our DFT code gives the electrons' response and force constants. A repeat uses VASP. Our own scripts take slopes where runs give only forces or Berry phases, impose symmetry and sum rules, find the modes, and apply Gonze and Lee's formulas."}, "notes": ["Our DFT code calculated the response to a field by perturbation theory in r²SCAN, and the vibrations at Γ from displacements in r²SCAN+D4, for the relaxed crystal."], "structure": {"origin_choice": 2, "cell": {"a": 5.463, "c": 12.058}, "sites": [["Pb", "4a", 0, 0.25, 0.125], ["Mo", "4b", 0, 0.25, 0.625], ["O", "16f", 0.1386, 0.0176, 0.7064]], "relaxed_in": "r²SCAN+D4", "starting_structure": "a measured one from the Crystallography Open Database"}, "values": {"electronic_permittivity": "4.89 (in r²SCAN)", "static_permittivity": 29.5, "refractive_index": "2.212 (in r²SCAN)", "birefringence": "0.085 (in r²SCAN)", "lowest_optical_vibration_at_Γ_in_cm⁻¹": 59, "highest_vibration_at_Γ_without_the_longitudinal_shift_in_cm⁻¹": 887, "highest_vibration_at_Γ_with_the_longitudinal_shift_in_cm⁻¹": 896}, "notes_on_the_results": {"notes": ["Electronic permittivity ε∞, with the ions held: 5.01 in the plane of a and b and 4.64 along c, with a mean of 4.89. Well below the gap and above the vibrations, the mean gives a refractive index of 2.212, and the birefringence is 0.085, with the lower index for a field along c.", "Born charges in e, as means over directions: Pb +3.93, Mo +4.92, O −2.21 (principal values −4.21, −1.58 and −0.85).", "Static permittivity, with the ions free and the cell held: 29.0 in the plane of a and b and 30.6 along c, with a mean of 29.5. Of the 24.6 that the ions add to the mean, 13.8 comes from the vibration at 79 cm⁻¹ (kinetic energy 36% O, 35% Pb and 29% Mo) and 7.74 from that at 66 cm⁻¹ (43% Pb, 35% Mo and 22% O). The polar vibrations' mean frequency, weighted by what each adds and taken over inverse squares, is 78 cm⁻¹.", "Optical vibrations at Γ, without the longitudinal shift, run from 59 to 887 cm⁻¹, and number 33. The lowest one's kinetic energy is 96% Pb, and the highest one's 100% O. With the field that a long polar wave brings, the highest frequency in any direction is 896 cm⁻¹, and that vibration's kinetic energy is 79% O and 21% Mo."]}, "run_times": {"this_calculation": ["Our DFT code, r²SCAN+D4 finite-difference Γ-point phonons with their ground state (12 atoms, 75 k-points): 1.7 min on 16 vCPUs (Intel Xeon).", "Our DFT code, r²SCAN DFPT permittivity and Born charges with their ground state (12 atoms, 75 k-points, 144-point k-mesh for the field's response in a reduced basis): 92 s on 16 vCPUs (Intel Xeon).", "Together these used 52 vCPU-minutes."]}}